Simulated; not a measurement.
{"series": "Capture at the levels of Cl_C in 4H-SiC", "what_changes": "the charge", "about": "These values are gathered from the members' own records, and the series may have further members that aren't given here. A pair of members is compared in the methods that have both. The methods disagree on it if two put it in opposite orders, each by more than any stated margin, and it's otherwise too close to tell if one is within that margin. Signs are counted likewise. A percentage is null where the mean size is within the margin. Agreement between methods doesn't show that they're right.", "quantities": [{"quantity": "the level above the valence band, in eV", "methods_and_checks": ["DFT, in supercells of 120 to 224 sites, with the screened hybrid HSE06, r²SCAN with 1/ε∞ of exact exchange (DD-r²SCAN), the middle-range hybrid HISS and plain r²SCAN. Each has its own band edges and its own curves, along the line between the two charges' minima. A small v is a vacancy. HSE06's levels passed their lab check, missing 55 measured ones, mostly in Si, Ge and GaN, by 0.13 eV on average (10% of the gap), while HISS's and r²SCAN's failed it. HSE06's differences within a host missed by 0.14 eV, nearly their own mean size, its only three in oxides were about 0.4 eV too shallow, and no gate oxide or silicon nitride was checked."], "members": [{"member": "(+3/+2)", "note": "It lies on the hexagonal site of C. Its own record has further notes.", "HSE06": 1.8, "DD-r²SCAN": 1.87, "HISS": 2.15, "r²SCAN": 1.31}, {"member": "(+2/+1)", "note": "It lies on the hexagonal site of C. Its own record has further notes.", "HSE06": 2.21, "DD-r²SCAN": 2.39, "HISS": 2.62, "r²SCAN": 1.78}, {"member": "(+1/0)", "note": "It lies on the hexagonal site of C. Its own record has further notes.", "HSE06": 2.52, "DD-r²SCAN": 2.59, "HISS": 2.87, "r²SCAN": 2.04}, {"member": "(0/-1)", "note": "It lies on the hexagonal site of C.", "HSE06": 2.81, "DD-r²SCAN": 2.99, "HISS": 3.21, "r²SCAN": 2.41}], "agreement": {"margin": 0.03, "all methods": {"on_each_member's_sign": {"agree": 4, "disagree": 0}, "on_each_pair's_order": {"agree": 6, "disagree": 0}}, "DD-r²SCAN against HSE06": {"on_each_member's_sign": {"agree": 4, "disagree": 0}, "on_each_pair's_order": {"agree": 6, "disagree": 0}, "mean_difference": 0.125, "mean_absolute_difference_as_percent_of_the_mean_size": 5.4, "mean_absolute_difference_in_changes_between_members_as_percent_of_their_mean_size": 13.2}, "HISS against HSE06": {"on_each_member's_sign": {"agree": 4, "disagree": 0}, "on_each_pair's_order": {"agree": 6, "disagree": 0}, "mean_difference": 0.378, "mean_absolute_difference_as_percent_of_the_mean_size": 16.2, "mean_absolute_difference_in_changes_between_members_as_percent_of_their_mean_size": 6.9}, "r²SCAN against HSE06": {"on_each_member's_sign": {"agree": 4, "disagree": 0}, "on_each_pair's_order": {"agree": 6, "disagree": 0}, "mean_difference": -0.45, "mean_absolute_difference_as_percent_of_the_mean_size": 19.3, "mean_absolute_difference_in_changes_between_members_as_percent_of_their_mean_size": 9.6}}}, {"quantity": "the mean of the two charges' relaxation energies, in eV", "methods_and_checks": ["DFT, in supercells of 120 to 224 sites, with the screened hybrid HSE06, r²SCAN with 1/ε∞ of exact exchange (DD-r²SCAN), the middle-range hybrid HISS and plain r²SCAN. Each has its own band edges and its own curves, along the line between the two charges' minima. A small v is a vacancy. These missed their lab check: 20 in HSE06, mostly in GaN, were too large by 0.17 eV on average (53% of their mean), as an offset and not a factor, though changes within a host were good to 28%."], "members": [{"member": "(+3/+2)", "note": "It lies on the hexagonal site of C. Its own record has further notes.", "HSE06": 0.47, "DD-r²SCAN": 0.57, "HISS": 0.59, "r²SCAN": 0.48}, {"member": "(+2/+1)", "note": "It lies on the hexagonal site of C. Its own record has further notes.", "HSE06": 0.37, "DD-r²SCAN": 0.43, "HISS": 0.48, "r²SCAN": 0.33}, {"member": "(+1/0)", "note": "It lies on the hexagonal site of C. Its own record has further notes. r²SCAN's rests on an extended curve.", "HSE06": 0.63, "DD-r²SCAN": 0.72, "HISS": 0.74, "r²SCAN": 0.62}, {"member": "(0/-1)", "note": "It lies on the hexagonal site of C.", "HSE06": 0.5, "DD-r²SCAN": 0.54, "HISS": 0.58, "r²SCAN": 0.46}], "agreement": {"margin": 0.03, "all methods": {"on_each_member's_sign": {"agree": 4, "disagree": 0}, "on_each_pair's_order": {"agree": 5, "disagree": 0}}, "DD-r²SCAN against HSE06": {"on_each_member's_sign": {"agree": 4, "disagree": 0}, "on_each_pair's_order": {"agree": 5, "disagree": 0}, "mean_difference": 0.0725, "mean_absolute_difference_as_percent_of_the_mean_size": 14.7, "mean_absolute_difference_in_changes_between_members_as_percent_of_their_mean_size": 25.9}, "HISS against HSE06": {"on_each_member's_sign": {"agree": 4, "disagree": 0}, "on_each_pair's_order": {"agree": 5, "disagree": 0}, "mean_difference": 0.105, "mean_absolute_difference_as_percent_of_the_mean_size": 21.3, "mean_absolute_difference_in_changes_between_members_as_percent_of_their_mean_size": 14.8}, "r²SCAN against HSE06": {"on_each_member's_sign": {"agree": 4, "disagree": 0}, "on_each_pair's_order": {"agree": 5, "disagree": 0}, "mean_difference": -0.02, "mean_absolute_difference_as_percent_of_the_mean_size": 5.1, "mean_absolute_difference_in_changes_between_members_as_percent_of_their_mean_size": 22.2}}}, {"quantity": "the classical barrier to capturing an electron, in eV, where the level is in the gap and the curves give one under 2.5", "methods_and_checks": ["DFT, in supercells of 120 to 224 sites, with the screened hybrid HSE06, r²SCAN with 1/ε∞ of exact exchange (DD-r²SCAN), the middle-range hybrid HISS and plain r²SCAN. Each has its own band edges and its own curves, along the line between the two charges' minima. A small v is a vacancy. These missed their lab check: half of 16 in HSE06 were 0.12 to 2.3 eV where the measured activation energy is under 0.09, so a high one doesn't show that the real capture is slow."], "members": [{"member": "(+3/+2)", "note": "It lies on the hexagonal site of C. Its own record has further notes. HSE06's is not found, as the level stops moving. In HSE06 the carrier moves to other atoms on the way to the conduction band, and the curves follow it."}, {"member": "(+2/+1)", "note": "It lies on the hexagonal site of C. Its own record has further notes. HSE06's is not found, as the level stops moving."}, {"member": "(+1/0)", "note": "It lies on the hexagonal site of C. Its own record has further notes. HSE06's, DD-r²SCAN's, HISS's and r²SCAN's rest on an extended curve.", "HSE06": 0.0, "DD-r²SCAN": 0.04, "HISS": 0.01, "r²SCAN": 0.0}, {"member": "(0/-1)", "note": "It lies on the hexagonal site of C.", "HSE06": 0.01, "DD-r²SCAN": 0.0, "HISS": 0.0, "r²SCAN": 0.04}], "agreement": {"margin": 0.03, "all methods": {"on_each_member's_sign": {"agree": 0, "disagree": 0}, "on_each_pair's_order": {"agree": 0}}, "DD-r²SCAN against HSE06": {"on_each_member's_sign": {"agree": 0, "disagree": 0}, "on_each_pair's_order": {"agree": 0, "disagree": 0}, "mean_difference": 0.015, "mean_absolute_difference_as_percent_of_the_mean_size": null, "mean_absolute_difference_in_changes_between_members_as_percent_of_their_mean_size": null}, "HISS against HSE06": {"on_each_member's_sign": {"agree": 0, "disagree": 0}, "on_each_pair's_order": {"agree": 0, "disagree": 0}, "mean_difference": 0.0, "mean_absolute_difference_as_percent_of_the_mean_size": null, "mean_absolute_difference_in_changes_between_members_as_percent_of_their_mean_size": null}, "r²SCAN against HSE06": {"on_each_member's_sign": {"agree": 0, "disagree": 0}, "on_each_pair's_order": {"agree": 0, "disagree": 0}, "mean_difference": 0.015, "mean_absolute_difference_as_percent_of_the_mean_size": null, "mean_absolute_difference_in_changes_between_members_as_percent_of_their_mean_size": null}}}, {"quantity": "the classical barrier to capturing a hole, in eV, where the level is in the gap and the curves give one under 2.5", "methods_and_checks": ["DFT, in supercells of 120 to 224 sites, with the screened hybrid HSE06, r²SCAN with 1/ε∞ of exact exchange (DD-r²SCAN), the middle-range hybrid HISS and plain r²SCAN. Each has its own band edges and its own curves, along the line between the two charges' minima. A small v is a vacancy. These missed their lab check: half of 16 in HSE06 were 0.12 to 2.3 eV where the measured activation energy is under 0.09, so a high one doesn't show that the real capture is slow."], "members": [{"member": "(+3/+2)", "note": "It lies on the hexagonal site of C. Its own record has further notes."}, {"member": "(+2/+1)", "note": "It lies on the hexagonal site of C. Its own record has further notes."}, {"member": "(+1/0)", "note": "It lies on the hexagonal site of C. Its own record has further notes. HSE06's is over 0.6."}, {"member": "(0/-1)", "note": "It lies on the hexagonal site of C. HSE06's is over 2.5. r²SCAN's rests on an extended curve."}]}]}